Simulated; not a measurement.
{"formula": "CaHI", "space_group": "P4/nmm", "property": "lattice thermal conductivity", "of": {"temperature_K": 300}, "method": {"name": "the phonons' Boltzmann equation with three-phonon, four-phonon and isotope scattering, and wave-like tunnelling between branches, on forces from r²SCAN+rVV10", "program": "The DFT code, phono3py 4.13 and FourPhonon 1.3, with our own scripts for the force constants", "known_error": "In our test of r²SCAN+rVV10 near 300 K on 14 crystals of layers or chains, and none of molecules, it was typically a factor of 1.4 from the measured value, and mostly too high. None of those was a metal or a magnet, or held hydrogen."}, "notes": ["The conductivity is a mean over directions, for the perfect lattice as it is at 0 K, whether or not that survives to this temperature.", "The force constants were fitted to the forces in 108 randomly displaced supercells, with Born charges found by perturbation theory with r²SCAN.", "Across weak bonds the value is the least sure: in three layered crystals, other random supercells moved it by 11 to 24%, and the ratio of the best direction to the worst by up to 37%.", "The strongest bonds set the cubic forces' share, which says little of a loosely held atom.", "The carriers' medians are weighted by the heat that each mode carries, and that of the free path needn't be the product of the other two. These medians follow whichever modes still carry the heat, so more scattering can raise them.", "The carriers' speed along a direction is only its part that way, and the figures that name no direction are of the mean.", "Branches are counted from the lowest at each wavevector.", "The phonons' mesh has 2,023 wavevectors, and a listed mode's share of the heat is that of all its equivalent wavevectors together. The modes nearest Γ also stand for the longer waves that the mesh misses, so their shares, and those of the lowest frequencies, depend on the mesh.", "Tunnelling between branches is in the conductivity, and is left out of the shares of the heat and of the medians.", "The grains' walls are taken to scatter every phonon. The values by axis within one grain include tunnelling.", "Hydrogen's zero-point motion is large, and its effect on the force constants is left out. In our test, r²SCAN gave LiH 1.5 times its measured conductivity, and NaH 3 times a pressed pellet's.", "Wavevectors q are in the reciprocal axes of the conventional cell.", "The values leave out spin–orbit coupling.", "The remaining notes are on the crystal's structure and ground state.", "The gap in r²SCAN+rVV10 is typically 20 to 30% too narrow, by our tests.", "With spin–orbit coupling a gap in r²SCAN+rVV10 is usually too narrow, so it needn't be nearer the real one than the gap without."], "caution": "Some of these results are doubtful; see the notes after them.", "values": {"conductivity_W_per_m_K": 3.6, "conductivity_by_axis_W_per_m_K": {"a": 5.0, "b": 5.0, "c": 0.77}, "isotopically_pure_conductivity_W_per_m_K": 3.6, "conductivity_in_100_nm_grains_W_per_m_K": 2.4, "conductivity_by_axis_within_one_100_nm_grain_W_per_m_K": {"a": 3.4, "b": 3.4, "c": 0.5}, "frequency_below_which_heat_is_carried_in_100_nm_grains_cm-1": {"50%": 52, "90%": 147}, "percent_of_heat_by_the_lowest_three_branches_in_100_nm_grains": 69, "lattice_thermal_diffusivity_mm2_per_s": 2.8, "isochoric_heat_capacity_MJ_per_m3_K": 1.29, "heat_carriers": {"median_free_path_nm": 37, "median_speed_km_per_s": 2.1, "median_lifetime_ps": 16, "percent_of_heat_capacity_that_carries_half_the_heat": 1.9}, "heat_carriers_along_the_best_direction": {"median_speed_km_per_s": 1.8, "median_lifetime_ps": 16, "percent_of_heat_capacity_that_carries_half_the_heat": 1.2}, "heat_carriers_along_the_worst_direction": {"median_speed_km_per_s": 0.95, "median_lifetime_ps": 23, "percent_of_heat_capacity_that_carries_half_the_heat": 0.32}, "frequency_below_which_heat_is_carried_cm-1": {"50%": 43, "90%": 87}, "percent_of_heat_by_frequency_cm-1": {"0 to 20": 9, "20 to 40": 34, "40 to 60": 29, "60 to 80": 14, "80 to 100": 6, "100 to 120": 0, "120 to 140": 1, "140 to 160": 1, "160 to 180": 2, "over 180": 4}, "percent_of_heat_by_branch": {"1": 21, "2": 26, "3": 30, "4": 4, "5": 8, "6": 4, "7 to 18": 8}, "modes_that_carry_the_most_heat": [{"branch": 3, "at": "q = (1/17, 0, 0)", "equivalent_wavevectors": 4, "frequency_cm-1": 22, "speed_km_per_s": 4.3, "lifetime_ps": 110, "percent_of_heat": 5.7}, {"branch": 2, "at": "q = (1/17, 0, 0)", "equivalent_wavevectors": 4, "frequency_cm-1": 12, "speed_km_per_s": 2.3, "lifetime_ps": 150, "percent_of_heat": 2.4}, {"branch": 3, "at": "q = (1/17, 0, 1/7)", "equivalent_wavevectors": 8, "frequency_cm-1": 25, "speed_km_per_s": 3.8, "lifetime_ps": 30, "percent_of_heat": 2.4}, {"branch": 3, "at": "q = (1/17, 1/17, 1/7)", "equivalent_wavevectors": 8, "frequency_cm-1": 30, "speed_km_per_s": 3.5, "lifetime_ps": 32, "percent_of_heat": 1.9}, {"branch": 3, "at": "q = (2/17, 1/17, 1/7)", "equivalent_wavevectors": 16, "frequency_cm-1": 45, "speed_km_per_s": 3.4, "lifetime_ps": 19, "percent_of_heat": 1.8}, {"branch": 2, "at": "q = (1/17, 1/17, 0)", "equivalent_wavevectors": 4, "frequency_cm-1": 20, "speed_km_per_s": 2.8, "lifetime_ps": 84, "percent_of_heat": 1.7}, {"branch": 3, "at": "q = (1/17, 1/17, 0)", "equivalent_wavevectors": 4, "frequency_cm-1": 28, "speed_km_per_s": 3.9, "lifetime_ps": 44, "percent_of_heat": 1.7}, {"branch": 2, "at": "q = (2/17, 1/17, 1/7)", "equivalent_wavevectors": 16, "frequency_cm-1": 30, "speed_km_per_s": 2.6, "lifetime_ps": 29, "percent_of_heat": 1.5}], "heat_capacity_weighted_anharmonic_linewidth_percent_of_frequency": 3.0, "cubic_forces_at_classical_thermal_displacements_percent_of_harmonic": 20, "four_phonon_percent_of_heat_carrying_phonons_scattering": 7, "tunnelling_percent_of_conductivity": 2}, "structure": {"origin_choice": 2, "cell": {"a": 4.002, "c": 8.773}, "sites": [["Ca", "2c", 0.25, 0.25, 0.1382], ["H", "2a", 0.75, 0.25, 0], ["I", "2c", 0.25, 0.25, 0.6826]], "relaxed_in": "r²SCAN+rVV10", "starting_structure": "a measured one from the Crystallography Open Database"}, "ground_state": {"method": "r²SCAN+rVV10", "program": "dft", "energy_above_hull_meV_per_atom": 0, "magnetic_order": "none"}, "notes_on_the_results": {"notes": ["The conductivity would be 8% higher without four-phonon scattering, and 7% lower in the relaxation-time approximation.", "Our own correction for the longest sound waves, which phono3py's mesh samples poorly, gives 9% of the conductivity.", "By the fitted force constants, the lowest optical mode at Γ is 60 cm⁻¹, moving the atoms mostly perpendicular to c, with 96% of its kinetic energy on I; and the lowest mode of the waves that double the cell, at Z, is 22 cm⁻¹, moving the atoms mostly perpendicular to c, with 71% of its kinetic energy on I and 28% on Ca. Under 40 cm⁻¹ the fit can be off by tens of cm⁻¹, and can hide a weak instability. A mode can be low because its atoms are heavy, so these shares needn't show which atom is held most loosely.", "A separate calculation of its harmonic spectrum, by frozen waves, found no imaginary mode at its own wavevectors.", "The remaining notes are on the crystal's structure and ground state.", "Its volume ends 5% smaller than in the measured structure from which it began. The calculation leaves out thermal and zero-point expansion."]}, "run_times": {"this_property": ["Drawing of randomly displaced supercells: 1 s on 4 vCPUs (AMD EPYC).", "r²SCAN+rVV10 single point, 110 runs: from 8 s (18 atoms, 12 k-points) to 22 s (30 atoms, 2×2×2 k-mesh) on 4 vCPUs (AMD EPYC), summing to 26 min.", "r²SCAN+rVV10 single point, 2 runs (30 atoms, 10 k-points): 8 to 9 s each on 16 vCPUs (AMD EPYC).", "r²SCAN DFPT permittivity and Born charges with their ground state (6 atoms, 64 k-points, further k-points of its own for the field's response): 19 s on 4 vCPUs (AMD EPYC).", "phono3py and FourPhonon, phonon Boltzmann transport with three-phonon scattering and randomly sampled four-phonon processes, after a fit of force constants to given forces (6 atoms, 2,023 three-phonon q-points): 4.4 min on 16 vCPUs (AMD EPYC).", "Together these used 3.0 vCPU-hours."]}}